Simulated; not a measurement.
{"formula": "In4(P2S6)3", "space_group": "P2_1/c", "property": "a calculation that gave no result", "of": "a U for most anions' p and metals' d shells, and the gap", "method": {"name": "ACBN0, starting from the crystal as relaxed in r²SCAN+rVV10", "program": "Octopus 16.4", "in_general": "ACBN0 gives most anions' p shells and most metals' filled or filling d shells a U, from their Hartree–Fock energy, self-consistently in PBEsol without spin–orbit coupling. Its orbitals aren't orthogonalised, which can change gaps by 1 eV. A magnet starts from its ground state's order, and its orbitals' states aren't searched. On 67 crystals, four magnetic, our tests missed measured gaps by 0.5 eV on average, and by up to 2.4. Our own scripts read the gaps from them."}, "notes": ["Its times may leave out other runs that it had begun."], "structure": {"cell": {"a": 6.854, "b": 10.537, "c": 18.248, "beta": 107.34}, "sites": [["In", "4e", 0.0004, 0.1497, 0.3242], ["In", "4e", 0.002, 0.179, 0.0107], ["P", "4e", 0.1691, 0.0085, 0.8533], ["P", "4e", 0.1711, 0.5129, 0.6861], ["P", "4e", 0.1704, 0.0035, 0.516], ["S", "4e", 0.2463, 0.5057, 0.584], ["S", "4e", 0.2469, 0.5107, 0.9184], ["S", "4e", 0.2465, 0.1739, 0.9158], ["S", "4e", 0.2538, 0.0183, 0.7571], ["S", "4e", 0.2517, 0.6579, 0.0818], ["S", "4e", 0.2587, 0.6523, 0.4136], ["S", "4e", 0.2581, 0.6734, 0.7459], ["S", "4e", 0.2601, 0.1487, 0.2448], ["S", "4e", 0.2606, 0.1554, 0.5851]], "relaxed_in": "r²SCAN+rVV10", "starting_structure": "a measured one from the Crystallography Open Database"}, "notes_on_the_results": {"notes": ["The calculation was stopped at our limit on time or memory, which doesn't show that ACBN0 fails here."]}, "run_times": {"this_calculation": ["Octopus, PBEsol ACBN0 self-consistent DFT+U ground state, unfinished (56 atoms, 2×2×2 k-mesh, 40×62×104 real-space grid): 5.8 h on 60 vCPUs (Intel Xeon)."]}}